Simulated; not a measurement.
{"material": "I4/mmm WSi₂(110) on Pnma HfSi(001)", "family": "joints between two conductors", "design": {"substrate": "HfSi", "film": "WSi2", "fit": 1}, "method": "One abrupt interface between two stoichiometric slabs in vacuum, at 0 K, with the film strained to the substrate. Indices are on the axes of each space group's standard setting. Each crystal was relaxed beforehand in r²SCAN+rVV10 in VASP. The learned potential PET-MAD ranked its faces and endings, and with D3 chose the arrangement, and but for magnetic metals and some other magnets set the film's thinning and inner displacements and each slab's far face, which DFT holds as they are. r²SCAN+rVV10 in our DFT code (PAW, 480 eV, dipole correction) relaxed up to 6 Å on each side of the interface, and the same atoms of each slab alone, for up to three pairs of endings. The values are those of the pair with the highest work of separation less the cost of its two cuts, which is the potential's less what the bare slabs gain in DFT.", "check_against_measurements": {"summary": "The works were compared with published values for 30 pairs. The 6 pairs of solid elements, whose values rest on estimated surface energies, were 0.27 J/m² off (root mean square), but the 24 of a metal on a carbide, nitride or boride, mostly measured as liquid drops and then raised by 28% (the median by which the solid metals' calculated surface energies exceed their liquids' measured surface tensions), were 1.3 J/m² too high on average, and their differences hardly beat predicting none (1.15 against 1.26 J/m²). The work functions of 41 faces, nearly all of elements, were 0.31 eV off, and 0.11 eV too low on average. Works between other compounds, and the distance, are unchecked. About a fifth of the library was added after this comparison: most of its magnets, ordered alloys and semimetals, every crystal of over 24 atoms, and those with Pr, Nd or a noble gas.", "properties": {"work of separation": {"bar": "missed, with an error in a change of 1.18 J/m², against a bar of 0.45 and 1.44 for predicting no change", "least_change_taken_as_resolved": "1.45 J/m²"}, "contact potential": {"bar": "missed, with an error in a change of 0.41 eV, against a bar of 0.30 and 0.82 for predicting no change", "least_change_taken_as_resolved": "0.45 eV"}}}, "warnings": ["Nothing tests how far the two crystals would react in time, or whether this interface could be grown. Other faces, endings or oxygen contents can give very different values."], "substrate": {"formula": "HfSi", "space_group": "Pnma", "lattice_lengths_A": [6.853, 3.761, 5.218], "face": "(001)", "cells_in_the_ending": 1, "outer_planes_before_relaxing": "HfSi, HfSi at 1.3 Å, HfSi at 2.6 Å", "on_the_relaxed_bare_face": "each element's outermost atom lies at a depth of 0.0 Å for Si and 0.1 Å for Hf", "bare_work_function_eV": 3.79}, "film": {"formula": "WSi2", "space_group": "I4/mmm", "lattice_lengths_A": [3.204, 3.204, 7.795], "face": "(110)", "cells_in_the_ending": 1, "outer_planes_before_relaxing": "WSi₂, WSi₂ at 2.3 Å", "on_the_relaxed_bare_face": "each element's outermost atom lies at a depth of 0.0 Å for Si and 0.2 Å for W", "note": "The lattice lengths are the unstrained crystal's, and the bare levels the strained film's.", "bare_work_function_eV": 4.3}, "fit": "3 cells of WSi₂(110) on 2 of HfSi(001), with [001] along [010], in 51.5 Å² and 94 atoms; the film is strained by +0.9% and −3.5% in the plane and +0.9% along its normal", "values": {"work_of_separation_J_per_m2": 3.04, "shortest_distance_across_A": 2.49, "contact_potential_eV": 0.51}, "standard_errors": {}, "definitions": {"work_of_separation_J_per_m2": "The energy to part the interface into two relaxed slabs, with the film still strained.", "shortest_distance_across_A": "The shortest distance between an atom of the substrate and one of the film.", "contact_potential_eV": "The film's work function less the substrate's, on the bare faces that join."}, "search": ["the learned potential PET-MAD, with D3's dispersion, relaxed 32 placings, and has a work of separation of 3.33 J/m² for this one", "HfSi ends, before relaxing and in one cell of its face, in HfSi, HfSi at 1.3 Å, HfSi at 2.6 Å", "WSi₂ ends, before relaxing and in one cell of its face, in WSi₂, WSi₂ at 2.3 Å"], "other_endings": [], "bonding": "shortest distance across 2.49 Å (W–Si, the film's atom first); contacts within 1.17 times their covalent radii and 0.7 Å of both atoms' shortest: W–Si 5.8 per nm² at 2.49–3.02 Å, Si–Si 3.9 per nm² at 2.58 Å, Si–Hf 11.6 per nm² at 2.60–3.26 Å, W–Hf 7.8 per nm² at 3.09–3.17 Å", "structure": {"cell_A": [[-7.522, 0.0, 0.0], [-3.761, -6.853, 0.0], [0.0, 0.0, 38.4]], "symbols": "Hf Si Si Hf Hf Si Si Hf Hf Si Si Hf Hf Si Si Hf Hf Si Si Hf Hf Si Si Hf Hf Si Si Hf Hf Si Si Hf Hf Si Si Hf Hf Si Si Hf W Si Si W Si Si W Si Si W Si Si W Si Si W Si Si W Si Si W Si Si W Si Si W Si Si W Si Si W Si Si W Si Si W Si Si W Si Si W Si Si W Si Si W Si Si", "substrate_atoms": 40, "positions_from_the_learned_potential_A": [[-6.58, -4.81, 6.74], [-4.7, -6.61, 6.64], [-4.7, -3.1, 7.67], [-6.58, -1.17, 7.88], [-4.7, -5.62, 9.22], [-6.58, -3.69, 9.24], [-6.58, -0.28, 10.43], [-4.7, -2.21, 10.47], [-6.58, -4.63, 11.79], [-4.7, -6.56, 11.87], [-4.7, -3.13, 13.02], [-6.58, -1.2, 13.09], [-4.7, -5.62, 14.41], [-6.59, -3.71, 14.47], [-6.61, -0.26, 15.61], [-4.7, -2.2, 15.66], [-6.64, -4.64, 17.05], [-4.7, -6.47, 17.32], [-4.7, -3.22, 18.2], [-6.53, -1.23, 18.13], [-2.82, -4.81, 6.74], [-8.46, -6.61, 6.64], [-8.46, -3.1, 7.67], [-2.82, -1.17, 7.88], [-8.46, -5.62, 9.22], [-2.82, -3.69, 9.24], [-2.82, -0.28, 10.43], [-8.46, -2.21, 10.47], [-2.82, -4.63, 11.79], [-8.46, -6.56, 11.87], [-8.46, -3.13, 13.02], [-2.82, -1.2, 13.09], [-8.46, -5.64, 14.38], [-2.81, -3.71, 14.48], [-2.79, -0.26, 15.6], [-8.46, -2.21, 15.73], [-2.77, -4.64, 17.06], [-8.46, -6.55, 17.02], [-8.46, -3.1, 18.32], [-2.87, -1.23, 18.13], [-4.7, -4.51, 31.59], [-7.25, -4.51, 31.76], [-9.67, -4.51, 31.76], [-8.46, -4.51, 29.37], [-3.45, -4.51, 29.44], [-5.95, -4.51, 29.44], [-4.7, -4.51, 27.15], [-7.21, -4.51, 27.15], [-9.71, -4.51, 27.15], [-8.46, -4.51, 24.88], [-3.45, -4.51, 24.88], [-5.95, -4.51, 24.88], [-4.7, -4.51, 22.64], [-7.2, -4.52, 22.61], [-9.72, -4.52, 22.61], [-4.7, -2.21, 20.47], [-3.47, -4.51, 20.25], [-5.93, -4.51, 20.26], [-8.46, -6.8, 31.59], [-11.01, -6.8, 31.76], [-5.91, -6.79, 31.76], [-4.7, -6.8, 29.37], [-7.21, -6.8, 29.44], [-9.71, -6.8, 29.44], [-8.46, -6.8, 27.15], [-10.97, -6.8, 27.15], [-5.95, -6.8, 27.15], [-4.7, -6.8, 24.88], [-7.21, -6.79, 24.89], [-9.71, -6.79, 24.89], [-8.46, -6.8, 22.65], [-10.98, -6.78, 22.58], [-5.94, -6.78, 22.58], [-8.46, -4.51, 20.41], [-7.23, -6.72, 20.36], [-9.69, -6.72, 20.36], [-8.46, -2.23, 31.59], [-3.49, -2.23, 31.76], [-5.91, -2.23, 31.76], [-4.7, -2.23, 29.37], [-7.21, -2.23, 29.44], [-2.19, -2.23, 29.44], [-8.46, -2.23, 27.15], [-3.45, -2.23, 27.15], [-5.95, -2.23, 27.15], [-4.7, -2.23, 24.89], [-7.21, -2.23, 24.9], [-2.19, -2.23, 24.9], [-8.46, -2.22, 22.63], [-3.45, -2.22, 22.65], [-5.95, -2.22, 22.65], [-4.7, -6.77, 20.36], [-7.2, -2.28, 20.45], [-2.2, -2.28, 20.44]], "relaxed_positions_A": [[-6.58, -4.81, 6.74], [-4.7, -6.61, 6.64], [-4.7, -3.1, 7.67], [-6.58, -1.17, 7.88], [-4.7, -5.62, 9.22], [-6.58, -3.69, 9.24], [-6.58, -0.28, 10.43], [-4.7, -2.21, 10.47], [-6.58, -4.63, 11.79], [-4.7, -6.56, 11.87], [-4.7, -3.13, 13.02], [-6.58, -1.2, 13.09], [-4.71, -5.64, 14.41], [-6.59, -3.73, 14.51], [-6.6, -0.27, 15.61], [-4.7, -2.19, 15.67], [-6.64, -4.66, 17.11], [-4.7, -6.51, 17.23], [-4.7, -3.26, 18.24], [-6.52, -1.24, 18.14], [-2.82, -4.81, 6.74], [-8.46, -6.61, 6.64], [-8.46, -3.1, 7.67], [-2.82, -1.17, 7.88], [-8.46, -5.62, 9.22], [-2.82, -3.69, 9.24], [-2.82, -0.28, 10.43], [-8.46, -2.21, 10.47], [-2.82, -4.63, 11.79], [-8.46, -6.56, 11.87], [-8.46, -3.13, 13.02], [-2.82, -1.2, 13.09], [-8.47, -5.65, 14.4], [-2.82, -3.73, 14.51], [-2.81, -0.27, 15.61], [-8.47, -2.22, 15.74], [-2.76, -4.66, 17.1], [-8.46, -6.55, 17.06], [-8.46, -3.06, 18.34], [-2.89, -1.24, 18.15], [-4.7, -4.48, 31.64], [-7.25, -4.48, 31.8], [-9.67, -4.47, 31.81], [-8.46, -4.48, 29.41], [-3.45, -4.48, 29.49], [-5.95, -4.48, 29.49], [-4.7, -4.48, 27.19], [-7.21, -4.48, 27.19], [-9.71, -4.48, 27.19], [-8.46, -4.47, 24.9], [-3.46, -4.48, 24.92], [-5.94, -4.48, 24.92], [-4.7, -4.48, 22.66], [-7.2, -4.49, 22.63], [-9.72, -4.49, 22.63], [-4.7, -2.16, 20.48], [-3.45, -4.46, 20.28], [-5.94, -4.46, 20.25], [-8.46, -6.76, 31.64], [-11.01, -6.76, 31.8], [-5.91, -6.76, 31.81], [-4.7, -6.76, 29.41], [-7.21, -6.76, 29.49], [-9.71, -6.76, 29.49], [-8.46, -6.76, 27.19], [-10.97, -6.76, 27.19], [-5.95, -6.76, 27.19], [-4.7, -6.77, 24.9], [-7.21, -6.76, 24.91], [-9.71, -6.76, 24.91], [-8.46, -6.76, 22.64], [-10.98, -6.74, 22.57], [-5.94, -6.74, 22.57], [-8.46, -4.49, 20.41], [-7.24, -6.69, 20.33], [-9.68, -6.68, 20.31], [-8.46, -2.19, 31.64], [-3.49, -2.19, 31.8], [-5.91, -2.19, 31.81], [-4.7, -2.19, 29.41], [-7.21, -2.19, 29.49], [-2.19, -2.19, 29.49], [-8.46, -2.19, 27.19], [-3.45, -2.19, 27.19], [-5.95, -2.19, 27.19], [-4.7, -2.19, 24.92], [-7.21, -2.19, 24.93], [-2.19, -2.19, 24.93], [-8.46, -2.17, 22.63], [-3.45, -2.19, 22.67], [-5.95, -2.19, 22.66], [-4.7, -6.72, 20.24], [-7.2, -2.26, 20.43], [-2.2, -2.26, 20.44]], "largest_force_eV_per_A": 0.038}, "run_times": ["structure search with the learned potential PET-MAD and D3 (94 atoms): 197 s on 16 vCPUs (AMD EPYC).", "r²SCAN+rVV10 relaxation of a slab in our DFT code, 3 runs (40 to 94 atoms): 57 to 348 s each on 16 vCPUs (Intel Xeon).", "r²SCAN+rVV10 single point of a slab in our DFT code, 3 runs (40 to 94 atoms): 67 to 231 s each on 16 vCPUs (AMD EPYC, Intel Xeon)."]}